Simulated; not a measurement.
{"formula": "Rb2BaSrCl6", "space_group": "P2_1/c", "property": "spin–orbit splittings at the band edges", "method": {"name": "r²SCAN with spin–orbit coupling", "program": "dft", "known_error": "In our tests on 11 semiconductors with no atom heavier than tellurium, r²SCAN's split-off energies were typically 5% under the measured ones (in Carrier and Wei, arXiv:cond-mat/0403409), while its gaps are usually too narrow, and its spin splittings have had only one test against measurement (Sakano et al., arXiv:1205.3005)."}, "notes": ["The bands, and so the gap, were made self-consistent with spin–orbit coupling, with no atom moved.", "The crystal has an inversion, which with time reversal keeps every level twofold, so no band's spins are split.", "The remaining notes are on the crystal's structure and ground state.", "The gap of a halide in r²SCAN+rVV10 is typically 25 to 35% too narrow, by our tests."], "structure": {"cell": {"a": 7.641, "b": 8.171, "c": 13.389, "beta": 124.6}, "sites": [["Rb", "4e", 0.2786, 0.0767, 0.7502], ["Ba", "2a", 0, 0, 0], ["Sr", "2d", 0.5, 0, 0.5], ["Cl", "4e", 0.1316, 0.0498, 0.2581], ["Cl", "4e", 0.2606, 0.69, 0.0629], ["Cl", "4e", 0.3843, 0.204, 0.0663]], "relaxed_in": "r²SCAN+rVV10", "starting_structure": "a calculated one from the Alexandria database"}, "values": {"r²SCAN_gap_without_the_coupling_eV": 6.05, "r²SCAN_gap_with_the_coupling_eV": 6.03, "valence_top_at": "Γ", "conduction_bottom_at": "Γ", "valence_spin_splitting_meV": 0, "valence_spin_splitting_coefficient_α_eV_Å": 0, "conduction_spin_splitting_meV": 0, "conduction_spin_splitting_coefficient_α_eV_Å": 0}, "ground_state": {"method": "r²SCAN+rVV10", "program": "dft", "energy_above_hull_meV_per_atom": 56, "magnetic_order": "none"}, "notes_on_the_results": {"notes": ["Without the coupling, neither edge is a threefold level that lies clear of the other bands, so no split-off energy is given."]}, "run_times": {"this_property": ["r²SCAN single point (20 atoms, 18 k-points): 22 s on 4 vCPUs (Intel Xeon).", "r²SCAN single point (20 atoms, 60 k-points): 16 s on 16 vCPUs (Intel Xeon).", "r²SCAN single point with band energies, 2 runs (20 atoms, 18 k-points): 16 s (bands at 19 k-points) and 29 s (bands at 46 k-points) on 16 vCPUs (Intel Xeon).", "r²SCAN+SOC single point with band energies (20 atoms, 18 k-points, with a search for the band edges over many further k-points): 45 s on 16 vCPUs (Intel Xeon).", "Together these used 30 vCPU-minutes."]}}